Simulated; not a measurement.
{"material": "amorphous SiO₂/largely crystalline HfO₂ with an oxide layer of 75% Sc and 25% Be", "family": "dipole layers between amorphous silica and largely crystalline hafnia", "design": {"dopant": "Be", "codopant": "Sc", "share": 75}, "added_cations_1e14_per_cm2": {"Be": 1.81, "Sc": 5.44}, "method": "Learned potentials made this structure. NEP89 quenched the two films, and PET-MAD relaxed them, and then, with every mass set to 25 u, melted the middle of the stack at 5000 K, held it at 3200 K for 4.5 ps, cooled it to 1400 K in 9 ps and then to 100 K, and relaxed it. r²SCAN at 500 eV (PAW, Γ point, dipole correction) then relaxed it for up to 12 steps, towards 0.12 eV/Å. Atoms tagged 0 stayed where the potentials put them, and those tagged 2 moved as one body. The undoped stacks' and crystalline oxides' values were calculated beforehand in the DFT code, with the same PAW files. A threshold shift is the vacuum step of a blank, which is the same stack with a layer of HfO₂, less this stack's.", "check_against_measurements": "This method missed its check: for six elements, differences between mean shifts were 0.32 V off, where 0.25 was allowed and predicting no change gives 0.44. That supports a large change's direction, and not its size. The other quantities are unchecked. No measured shift was compared for Be. Measured with Sc alone, in other stacks: −0.05 V for a whole film of its oxide, with fixed charge taken out (Adachi et al., ECS Transactions 11(4), 157, 2007).", "limits": "There is no silicon channel, gate metal or fixed charge, and the layer was put at the interface by hand. The potentials have no explicit long-range electrostatics. PET-MAD's energies favour large dipoles more than r²SCAN's do, so it probably exaggerates differences between layers. The slab's free faces can set its gap. The melt's height is fixed by an assumed volume for each oxide, which the added thickness mostly repeats.", "note": "This is one small glass. Its step scatters from glass to glass by 0.6 to 1.2 V, depending on the layer, so only the mean of many is a prediction. A state's shares are as the DFT code divides it among the atoms, and another division would give other shares.", "zero_of_the_shifts": "The blank only adds HfO₂ to HfO₂, which should shift nothing, yet its vacuum step lies 0.26 ± 0.05 V from that of the stack with no layer, for an unknown cause. So the zero of these shifts is unsure by about that much, and those from the blank were mostly more negative than the measured ones. This layer's mean shift is negative from the blank and positive from the stack with no layer, so the calculation doesn't show which way it moves a threshold.", "threshold_shift_of_all_cells_V": {"mean": -0.103, "standard_error": 0.061, "cells": 128, "mean_from_the_stack_with_no_layer": 0.162}, "r2SCAN": {"vacuum_step_hafnia_less_silica_eV": -0.701, "slab_gap_eV": 3.89, "highest_filled_state_shares": {"O": 0.95, "Si": 0.0, "Hf": 0.05, "Sc": 0.0, "Be": 0.0}, "lowest_empty_state_shares": {"O": 0.26, "Si": 0.01, "Hf": 0.07, "Sc": 0.66, "Be": 0.0}, "threshold_shift_V": -0.939, "largest_force_left_eV_per_angstrom": 0.081, "dopants": {"Be": {"effective_coordination_number": 3.83, "oxygen_bond_angstrom": 1.642, "share_of_its_oxygens_on_Si": 0.12, "share_of_its_oxygens_on_Hf": 0.88}, "Sc": {"effective_coordination_number": 4.72, "oxygen_bond_angstrom": 2.078, "share_of_its_oxygens_on_Si": 0.46, "share_of_its_oxygens_on_Hf": 0.65}}, "Si_O_Si_bridges": 40, "oxygens_on_one_Si": 16, "O_O_bonds": 0}, "HSE06_on_that_structure": {"vacuum_step_hafnia_less_silica_eV": -0.762, "slab_gap_eV": 5.091}, "structure_from_the_learned_potentials": {"cell_angstrom": [10.5, 10.5, 28.0], "elements": "O O Si O Si O Si O O O O Si O Si O O Si O O O O O O Si O O O O Si O O O Si Si Si O O Si O O Si O Si O O Si Si O O Si O Si Si O Si Si O O O O O O O O O O O Si O O Si Si O O Hf Hf O O O Hf Hf O O O O Hf Hf O Hf O Hf Hf O O O O O O O Hf Hf O O O O O O O O O Hf Hf O O O Hf Hf O O Hf O Hf O O O O Hf O Hf Hf O Hf Hf O O O O O Hf O Hf O O O Sc Sc O O Sc Sc Be Be O O O O O Sc O O O O Sc", "tags": "0000110011101101010100000011000010000101101100111010111101000110010010101112212211121221222121112122111121111221121212222122211122211222121212211111111111111111111", "positions_angstrom": [[2.664, 7.051, 7.318], [5.564, 3.476, 7.79], [6.219, 0.589, 6.82], [2.446, 10.055, 8.73], [3.83, 4.864, 12.698], [5.896, 0.99, 10.454], [6.163, 3.412, 6.289], [1.375, 8.033, 5.285], [9.312, 7.406, 14.985], [6.569, 6.548, 9.87], [10.298, 6.981, 12.341], [8.824, 4.387, 7.107], [4.664, 5.932, 11.793], [7.472, 0.806, 14.596], [7.292, 1.156, 7.932], [0.901, 5.659, 10.345], [5.41, 6.345, 5.796], [4.015, 7.169, 9.633], [6.736, 7.254, 5.486], [0.186, 0.025, 9.728], [0.376, 8.959, 7.537], [8.032, 5.595, 7.787], [9.531, 3.603, 8.347], [0.558, 3.048, 8.369], [3.46, 4.846, 8.368], [6.916, 9.828, 6.085], [3.62, 5.5, 14.179], [8.069, 2.594, 10.124], [0.179, 8.973, 5.938], [4.008, 6.889, 5.102], [3.392, 2.081, 8.39], [5.607, 4.732, 5.472], [1.09, 4.227, 11.041], [7.649, 8.38, 6.277], [3.836, 6.4, 8.245], [9.908, 4.815, 5.966], [5.872, 1.86, 5.822], [9.556, 0.083, 10.819], [5.21, 6.528, 7.394], [0.952, 8.153, 10.045], [8.909, 2.816, 11.528], [7.77, 8.082, 7.887], [5.228, 7.02, 10.711], [9.119, 6.938, 9.877], [9.162, 8.438, 5.639], [3.307, 0.58, 7.767], [7.844, 6.785, 8.876], [9.25, 9.332, 11.782], [10.131, 3.936, 11.807], [0.934, 4.253, 5.861], [2.373, 4.312, 12.065], [4.21, 3.451, 8.653], [7.219, 1.305, 9.568], [1.127, 9.445, 13.518], [1.015, 9.359, 8.965], [2.596, 10.15, 13.858], [0.987, 2.714, 5.239], [4.431, 3.288, 10.258], [1.383, 4.032, 7.39], [1.86, 5.415, 5.228], [4.829, 0.07, 7.516], [1.161, 3.082, 9.881], [8.088, 10.495, 10.096], [2.594, 0.757, 6.312], [7.766, 3.491, 6.308], [7.779, 3.109, 12.592], [0.278, 0.039, 5.432], [2.464, 6.873, 5.698], [5.552, 8.418, 11.415], [0.528, 1.597, 7.621], [0.025, 6.984, 10.701], [1.073, 1.298, 6.091], [8.976, 0.222, 14.387], [7.008, 5.417, 17.738], [8.924, 8.973, 18.751], [2.492, 8.762, 22.478], [1.021, 8.765, 21.084], [1.932, 8.317, 16.716], [8.992, 8.773, 20.877], [2.493, 1.76, 22.477], [6.046, 10.237, 17.681], [10.056, 9.015, 17.076], [4.828, 6.769, 19.178], [1.346, 0.014, 22.898], [4.925, 8.827, 16.696], [2.492, 5.258, 22.475], [10.409, 3.512, 21.362], [2.485, 3.402, 18.848], [7.746, 5.264, 22.462], [3.79, 7.011, 22.848], [5.155, 7.013, 21.372], [3.77, 1.752, 18.807], [3.789, 0.012, 22.853], [0.235, 1.792, 17.205], [2.235, 0.346, 15.303], [6.763, 10.368, 15.723], [8.992, 1.763, 20.88], [2.483, 0.439, 18.257], [1.024, 5.261, 21.079], [5.153, 0.012, 21.374], [3.439, 5.318, 18.776], [5.225, 1.671, 17.326], [1.637, 5.836, 18.11], [9.693, 7.024, 18.83], [3.738, 8.766, 20.892], [7.909, 0.308, 18.334], [7.962, 3.069, 18.128], [4.992, 3.7, 19.026], [7.067, 8.413, 18.191], [6.268, 8.764, 21.078], [5.156, 3.512, 21.372], [1.098, 3.748, 17.378], [10.243, 3.558, 19.222], [6.27, 1.761, 21.085], [1.149, 6.354, 15.125], [10.411, 7.013, 21.36], [0.331, 7.019, 16.949], [9.043, 7.016, 22.83], [6.6, 0.011, 22.896], [7.745, 8.764, 22.464], [8.996, 5.265, 20.877], [9.701, 8.998, 13.714], [1.345, 3.513, 22.898], [9.041, 0.016, 22.84], [3.742, 1.76, 20.891], [10.287, 10.468, 19.273], [1.262, 10.337, 16.925], [5.426, 4.122, 15.644], [7.747, 1.762, 22.468], [10.407, 0.016, 21.365], [3.79, 3.508, 22.848], [6.199, 3.476, 17.394], [9.35, 1.731, 18.723], [6.27, 5.264, 21.078], [6.601, 3.516, 22.893], [1.348, 7.01, 22.893], [4.038, 5.973, 16.793], [9.04, 3.514, 22.833], [5.808, 7.024, 17.376], [3.742, 5.259, 20.891], [6.682, 3.924, 14.025], [1.024, 1.764, 21.083], [6.602, 7.015, 22.891], [5.016, 0.134, 19.321], [8.84, 5.038, 18.626], [7.009, 9.579, 11.866], [2.606, 3.851, 16.177], [6.373, 7.166, 15.383], [10.046, 5.83, 13.987], [2.962, 7.236, 15.359], [7.663, 7.05, 14.488], [3.854, 4.668, 15.642], [9.706, 1.41, 11.716], [7.49, 8.41, 13.499], [4.884, 3.591, 12.922], [6.505, 0.451, 13.284], [3.296, 0.644, 12.771], [5.689, 8.928, 14.728], [7.348, 2.355, 15.116], [7.949, 5.475, 14.042], [9.994, 5.038, 16.891], [3.645, 8.856, 14.195], [4.554, 1.882, 11.662]]}, "structure_after_r2SCAN": {"cell_angstrom": [10.5, 10.5, 28.0], "elements": "O O Si O Si O Si O O O O Si O Si O O Si O O O O O O Si O O O O Si O O O Si Si Si O O Si O O Si O Si O O Si Si O O Si O Si Si O Si Si O O O O O O O O O O O Si O O Si Si O O Hf Hf O O O Hf Hf O O O O Hf Hf O Hf O Hf Hf O O O O O O O Hf Hf O O O O O O O O O Hf Hf O O O Hf Hf O O Hf O Hf O O O O Hf O Hf Hf O Hf Hf O O O O O Hf O Hf O O O Sc Sc O O Sc Sc Be Be O O O O O Sc O O O O Sc", "tags": "0000110011101101010100000011000010000101101100111010111101000110010010101112212211121221222121112122111121111221121212222122211122211222121212211111111111111111111", "positions_angstrom": [[2.664, 7.051, 7.318], [5.564, 3.476, 7.79], [6.219, 0.589, 6.82], [2.446, 10.055, 8.73], [3.798, 4.874, 12.552], [5.887, 0.928, 10.356], [6.163, 3.412, 6.289], [1.375, 8.033, 5.285], [9.196, 7.401, 14.87], [6.576, 6.59, 9.854], [10.281, 6.988, 12.266], [8.824, 4.387, 7.107], [4.707, 5.893, 11.672], [7.331, 0.94, 14.384], [7.292, 1.156, 7.932], [0.867, 5.654, 10.247], [5.41, 6.345, 5.796], [4.012, 7.217, 9.602], [6.736, 7.254, 5.486], [0.209, 0.036, 9.705], [0.376, 8.959, 7.537], [8.032, 5.595, 7.787], [9.531, 3.603, 8.347], [0.558, 3.048, 8.369], [3.46, 4.846, 8.368], [6.916, 9.828, 6.085], [3.571, 5.6, 13.973], [8.017, 2.642, 10.107], [0.179, 8.973, 5.938], [4.008, 6.889, 5.102], [3.392, 2.081, 8.39], [5.607, 4.732, 5.472], [1.054, 4.246, 10.985], [7.649, 8.38, 6.277], [3.836, 6.4, 8.245], [9.908, 4.815, 5.966], [5.872, 1.86, 5.822], [9.589, 0.116, 10.797], [5.21, 6.528, 7.394], [0.972, 8.154, 10.029], [8.9, 2.844, 11.489], [7.77, 8.082, 7.887], [5.228, 7.057, 10.672], [9.123, 6.961, 9.838], [9.162, 8.438, 5.639], [3.307, 0.58, 7.767], [7.849, 6.79, 8.865], [9.24, 9.375, 11.743], [10.096, 3.987, 11.761], [0.934, 4.253, 5.861], [2.347, 4.332, 11.963], [4.21, 3.451, 8.653], [7.218, 1.33, 9.544], [0.999, 9.565, 13.417], [1.023, 9.359, 8.96], [2.502, 10.226, 13.666], [0.987, 2.714, 5.239], [4.477, 3.287, 10.239], [1.383, 4.032, 7.39], [1.86, 5.415, 5.228], [4.829, 0.07, 7.516], [1.146, 3.063, 9.873], [8.133, 10.555, 10.048], [2.594, 0.757, 6.312], [7.766, 3.491, 6.308], [7.79, 3.075, 12.581], [0.278, 0.039, 5.432], [2.464, 6.873, 5.698], [5.529, 8.434, 11.42], [0.528, 1.597, 7.621], [0.025, 6.99, 10.656], [1.073, 1.298, 6.091], [8.845, 0.38, 14.205], [6.923, 5.47, 17.428], [8.82, 9.077, 18.38], [2.396, 8.855, 22.114], [0.926, 8.858, 20.72], [1.81, 8.417, 16.454], [8.896, 8.866, 20.513], [2.398, 1.853, 22.113], [5.927, 10.278, 17.368], [9.914, 9.16, 16.656], [4.722, 6.85, 18.851], [1.25, 0.107, 22.534], [4.803, 8.852, 16.385], [2.397, 5.351, 22.111], [10.314, 3.605, 20.998], [2.382, 3.484, 18.482], [7.651, 5.357, 22.098], [3.695, 7.104, 22.484], [5.06, 7.106, 21.008], [3.661, 1.836, 18.459], [3.694, 0.104, 22.489], [0.134, 1.882, 16.842], [2.247, 0.47, 15.102], [6.607, 10.425, 15.427], [8.897, 1.856, 20.516], [2.347, 0.522, 18.01], [0.929, 5.354, 20.715], [5.058, 0.106, 21.011], [3.307, 5.388, 18.455], [5.107, 1.721, 16.991], [1.506, 5.888, 17.762], [9.585, 7.123, 18.441], [3.643, 8.86, 20.528], [7.798, 0.395, 17.993], [7.895, 3.162, 17.822], [4.896, 3.764, 18.691], [6.973, 8.478, 17.85], [6.172, 8.857, 20.715], [5.061, 3.605, 21.008], [0.996, 3.831, 17.007], [10.164, 3.647, 18.854], [6.174, 1.854, 20.721], [1.095, 6.455, 14.845], [10.316, 7.106, 20.997], [0.216, 7.132, 16.614], [8.947, 7.109, 22.466], [6.504, 0.104, 22.533], [7.649, 8.857, 22.1], [8.9, 5.358, 20.513], [9.582, 9.091, 13.708], [1.25, 3.606, 22.535], [8.946, 0.108, 22.476], [3.646, 1.852, 20.527], [10.206, 10.544, 18.893], [1.16, 10.44, 16.649], [5.33, 4.251, 15.414], [7.652, 1.855, 22.104], [10.312, 0.108, 21.001], [3.694, 3.601, 22.484], [6.12, 3.486, 17.086], [9.262, 1.815, 18.37], [6.174, 5.357, 20.714], [6.505, 3.609, 22.529], [1.253, 7.103, 22.529], [3.92, 6.044, 16.52], [8.945, 3.607, 22.469], [5.715, 7.058, 17.089], [3.646, 5.352, 20.528], [6.598, 4.034, 13.842], [0.928, 1.857, 20.719], [6.506, 7.108, 22.528], [4.899, 0.215, 18.977], [8.748, 5.111, 18.266], [6.996, 9.659, 11.709], [2.51, 3.911, 15.823], [6.238, 7.182, 15.078], [9.958, 5.813, 13.866], [2.886, 7.333, 15.13], [7.581, 7.102, 14.273], [3.759, 4.766, 15.39], [9.747, 1.472, 11.637], [7.476, 8.527, 13.37], [4.826, 3.597, 12.824], [6.401, 0.625, 13.031], [3.201, 0.686, 12.55], [5.572, 8.951, 14.449], [7.17, 2.453, 15.013], [7.853, 5.57, 13.774], [9.893, 5.098, 16.451], [3.528, 8.917, 13.934], [4.593, 1.84, 11.627]]}, "run_times": ["melt and quench of 2 cells with the learned potential PET-MAD, 64 runs (163 atoms): 2,626 to 5,977 s each on 4 vCPUs (AMD EPYC, Intel Xeon).", "r²SCAN relaxation, 128 runs (163 atoms): 97 to 1,027 s each on 16 vCPUs (AMD EPYC, Intel Xeon).", "HSE06 single point, 4 runs (163 atoms): 608 to 987 s each on 16 vCPUs (AMD EPYC, Intel Xeon)."]}